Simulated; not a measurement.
{"formula": "VCo6Si", "space_group": "P4/mmm", "property": "magnetocrystalline anisotropy and orbital moments", "method": {"name": "r²SCAN with spin–orbit coupling, in the projected form, by second variation, summed by tetrahedra, without the spins' canting", "program": "dft", "known_error": "On 20 ferromagnetic metals in our tests, given their measured structures and orders, it had the measured easy direction for 16 and the anisotropy constant within a factor of two for 10, but another order can reverse its sign. r²SCAN has no unique form for spins that can tilt. On 60 random magnets with small cells, in the DFT code but with smearing, older PAW data and coarser k-meshes, the spin–orbit part in its multicollinear form, which we trust less, differed from the projected form's by a median of 21%, and had the other sign for 6."}, "notes": ["Spin–orbit coupling is added to the collinear state by second variation. In r²SCAN the spin moments within atomic spheres are V −1.35, Co1 1.40, Co2 1.53, Si −0.03 μB. The magnetic atoms are taken to be those of V, Co1 and Co2.", "The anisotropy field is 2K/M, the magnetic hardness is √(K/μ₀M²), and the bound on the energy product is for a coercivity as large as that field.", "The anisotropy is for 0 K, and includes the dipolar energy. We haven't tested the orbital moments against measurements.", "The remaining notes are on the crystal's structure and ground state.", "r²SCAN puts the magnetic metals Cr, Fe and Co too low in energy beside many of their compounds, so one that has been made can seem unstable, most of all where that element is among its competing phases.", "r²SCAN can give a metal moments that are too large, or that the real one lacks, and can choose the wrong order."], "values": {"anisotropy_constant_MJ_per_m3": 0.28, "anisotropy_energy_meV_per_magnetic_atom": 0.022, "easy_axis": "c", "direction_is_clear_of_the_k_point_error": true, "anisotropy_field_T": 0.76, "magnetic_hardness_parameter": 0.65, "bound_on_the_energy_product_kJ_per_m3": 167, "spin_magnetisation_T": 0.92, "orbital_moments_μB": {"spins along c": {"V": -0.018, "Co1": 0.049, "Co2": 0.062, "Si": -0.002}, "spins along a": {"V": -0.016, "Co1": 0.058, "Co2": 0.058, "Si": -0.002}}}, "structure": {"cell": {"a": 4.942, "c": 3.557}, "sites": [["V", "1a", 0, 0, 0], ["Co", "2f", 0, 0.5, 0], ["Co", "4k", 0.2517, 0.2517, 0.5], ["Si", "1c", 0.5, 0.5, 0]], "relaxed_in": "r²SCAN", "starting_structure": "a calculated one from the Alexandria database"}, "ground_state": {"method": "r²SCAN", "program": "dft", "energy_above_hull_meV_per_atom": 148, "magnetic_order": "ferrimagnetic"}, "notes_on_the_results": {"notes": ["In the calculated order, spins are parallel out to 2.45 Å, and opposed in all of the Co1–V pairs at 2.47 Å and in none of the Co2–Co2 pairs at 2.49 Å. An element's sites are numbered as they come in the structure. The real crystal's pattern can be another.", "The easy axis is c. Spins at right angles to it, along a, cost 0.0216 meV per magnetic atom more, so K = 0.279 MJ/m³, to within about 0.050 from the k-points and how they are summed.", "In meV per magnetic atom, the energy along a less that along c is made of +0.0160 from spin–orbit coupling in second variation with smearing, +0.0065 from removing the smearing and −0.0009 from the dipolar fields between the atoms (without a sample's shape). Half the change in each element's spin–orbit energy is V −0.0006, Co +0.0146, Si +0.0002. That splits what two elements cause together equally between them, and would add up to the first part if second order were exact.", "Orbital moments are means over a site's atoms, projected on orthogonalised (Löwdin) atomic orbitals, in second variation, and positive where parallel to the atom's spin.", "The dipolar part is summed over the spin density of the run without spin–orbit coupling. It leaves out each atom's field on itself, taking an atom to be all the points that lie nearest to it. With touching spheres as the atoms, it would be −0.0010 meV per magnetic atom, in place of −0.0009.", "In its projected form, r²SCAN sees the spin density only along the direction that is being tested, so a tilt of the spins away from that direction has no exchange field. Symmetry lets the spins cant when they lie along some of these directions. The projected form leaves out the energy of that canting, which can exceed the whole anisotropy, and reverse its sign.", "The finest k-mesh has 3,456 points. The directions' energies are summed on it by tetrahedra, which have no smearing but converge more slowly with the k-mesh. The density, the spin and orbital moments and the elements' shares have a Gaussian smearing of 0.1 eV. The PAW data and the cutoff, of 561 eV, are the defaults of the DFT code."]}, "run_times": {"this_property": ["r²SCAN single point (8 atoms, 432 k-points, spin-polarised): 24 s on 4 vCPUs (Intel Xeon).", "NumPy and SciPy, dipolar sum over the spin density: 4 s on 4 vCPUs (Intel Xeon).", "r²SCAN single point with force-theorem magnetic anisotropy, continued from the converged state (8 atoms, 432 k-points, 3,456-point k-mesh for the non-self-consistent bands, spin-polarised): 2.9 min on 4 vCPUs (Intel Xeon).", "Together these used 13 vCPU-minutes."]}}